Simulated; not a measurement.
{"title": "A matched pair for the selective deposition of Si₃N₄: Si₂Cl₆, with aniline as the inhibitor, on Cu(111) and on SiOCH", "precursor": "Si₂Cl₆ [hexachlorodisilane]", "inhibitor": "aniline", "co-reactant": "NH₃ [ammonia]", "series": ["Selective deposition: each precursor, after aniline, on two surfaces. The first is bare Cu(111), and the second is methylated amorphous SiO₂ (a model of SiOCH), with 2.8 Si–CH₃ and 1.4 OH per nm²"], "method": "Plane-wave PAW DFT, on periodic slabs. Learned potentials quenched any glass and proposed the poses and paths, and r²SCAN+rVV10 refined the lowest, so it gives the structures, bond lengths and charges. The other functionals' energies are single points on those structures, with hybrids only where the slab has a gap. A lower pose or path may exist, and only a few sorts of first reaction were searched. On a layer those were up to three sorts at what is left of the surface, and one attack on the inhibitor.", "known_errors": "Such calculations failed our test of whether they predict a measured selectivity. A kinetic rule, which we fixed beforehand, turned their energies into a call of growth on one surface, on the other, or with no selectivity. It was right for 22 of 50 published cases (44%), where always saying “no selectivity” is right for 25. Of the 25 selective cases it got 6 and had 3 backwards, and it called 9 of the other 25 selective. Where all the functionals agreed it was right for 19 of 38. On 24 further cases it got 11, as does that same guess. This tests the slabs, the energies and that rule together, and says nothing of any one energy's accuracy. The simpler comparisons of rates that are given here weren't tested themselves, and neither they nor the methods' agreement should be read as a forecast of whether or where a film grows. Each surface is one small, ideal patch, which is taken to stay as it is. A rate is that of the most reactive site that was found, however scarce, so a face with few such sites can seem as reactive as one with many. Steps, grain boundaries, dirt, later reactions, the precursor's decomposition in the gas and the growth of nuclei are left out, so a ratio of first steps' rates isn't a film's selectivity. This method's transition states missed our check against measurements: r²SCAN+rVV10 put 18 of 19, mostly of small molecules on silicon and metals, lower against the gas than experiments do, and was off by 0.38 eV on average (76% of their mean size, or 3.7 decades in a rate at 250 °C), and rev-vdW-DF2 by 0.30 eV (59%). A second check judged r²SCAN+rVV10's mean errors by pass marks that we fixed beforehand. Its measurements are mostly of small molecules, and its desorptions mostly of weakly bound ones, near 200 K. The 55 free-energy barriers to desorption from metals were 22% off, mostly too high, which passes, but is no better than guessing one value for all (rev-vdW-DF2 was 30% off, mostly too low, and misses). Without Au and Ag r²SCAN+rVV10's error is 32%, which would miss. The 31 on bare oxides and graphite were 18% off, which passes (rev-vdW-DF2 was 29% off, and misses). The 20 prefactors of desorption were 1.5 decades off, mostly too high, which only just passes, but is no better than guessing one value for all. The 16 free-energy barriers to a first reaction on metals were 26% off, mostly too low, which misses (rev-vdW-DF2 was 26% off, mostly too low, and misses). The 14 free-energy barriers to a layer's decomposition on metals were 51% off, mostly too high, which misses, and is no better than guessing one value for all (rev-vdW-DF2 was 50% off, and misses). The worst was four times too high, in a perfect layer that left its fragments no free site, and 3 more layers gave no value. The 10 chances that a precursor reacts at a collision were 4.2 decades off, too high in 8, which misses, and is no better than guessing one value for all (rev-vdW-DF2 was 4.0 decades off, too high in 8, and misses). About half of those references are our estimates from the dose that saturates a face, whereas the calculation is for its best site. The 12 chances that H₂ or CH₄ reacts at a collision with a metal were 1.6 decades off, too high in 12, which passes (rev-vdW-DF2 was 1.0 decades off, too high in 10, and passes). The 43 full layers' densities were 27% off, which misses. On metals the outcome was right for 42 of 43 molecules that react on heating, and 18 of 27 that leave whole, which misses. Another 5 of its slowest cases hadn't ended. No rate was checked for a precursor of Mo, Ru or Hf, on a native oxide, or for any precursor on a layer. The SiOCH slab may not be in its lowest form. ", "definitions": "Energies are electronic ones, in eV, with no zero-point term. A binding energy, a top and a reaction energy count from the surface and the molecule apart, and are negative where they lie lower. A reaction's top is its highest saddle, or what stands in for one, and its products may lie higher still. Its barrier is that top above the whole molecule's bound state, as it's given. No barrier was searched between that state and the gas or a path's start, so the desorption barrier is taken as the binding's size. A reaction's values are those of the site where its path was followed, and its product may lie lower at another. A table of the fastest reaction's rates takes each method's own fastest at each temperature. But on a layer each reaction's way in from the gas was followed too, and gives the top where it's the harder step. A layer's loss counts from the intact layer, with any co-reactant apart. It's that of one of the better-held molecules, so a weaker one may go sooner, and the last ones later. A method that has no value for it is given r²SCAN+rVV10's in the fates. Those and the uptakes are a freshly dosed layer's, before any co-reactant. A star marks what is bound to the surface, and ·H a molecule or ligand that has taken up a hydrogen.", "rates": {"about": "Rates are by transition-state theory, from each named method's energies on r²SCAN+rVV10's structures, with a value for each temperature. The spread is the range of the methods' logarithms. rev-vdW-DF2 and optB88-vdW are close kin, so their agreement shows little. Gases are ideal, with their translation, rigid rotation, symmetry number and spin. Calculated vibrations are r²SCAN+rVV10's harmonic ones, of the whole molecule and of the surface's light atoms that it engages. A small imaginary one counts as real, and any under 50 cm⁻¹ is raised to that. Vibrations from the clean face are r²SCAN+rVV10's harmonic ones for the same sort of state without the inhibitor, so they leave out any entropy that crowding takes. Estimated vibrations come from a rule of ours, which turns a gas's rigid motions into soft vibrations and is fitted to calculated ones, so their prefactors are only typical ones. On 919 calculated states, most of them outside that fit, it misses the free energy's thermal part by 12% on average (about 13-fold in a rate at 280 °C), and by far more with bulky ligands, so it's shifted to match a like calculated state where there is one. Every site is taken to cover 0.2 nm², to match the calculated one, to ignore its neighbours and to trap each molecule that strikes it while it's empty. Desorption follows from that by detailed balance. “At once” marks a constant over kT/h, about 10¹³ s⁻¹, where this theory fails and no spread is given. A reaction's rate is how fast an unreacted site is converted for good, if that were its only reaction. A product can fall back until its by-product leaves, or until a further step uses it up, which is assumed to take a second. Only the time that a site spends unreacted is counted, so a rate can exceed that step's. A layer's group that leaves as a molecule counts as lost only once it's in the gas. An H atom that splits off an arriving molecule on a metal is assumed not to return. The rate includes the wait for a molecule, so it can't exceed the collisions, and methods that all reach that limit may still differ on the barrier. Tunnelling, other conformers and a weakly bound molecule's free gliding are left out, so the spread isn't the whole error. These are single steps on an ideal face, and not rates of growth.", "celsius": [250, 400, 550], "pressures_Pa": {"precursor": 10, "inhibitor": 100, "co-reactant": 100}}, "surfaces": {"Cu(111)": {"is": "bare Cu(111)", "work_function_eV": {"r²SCAN+rVV10": 4.93}}, "SiOCH": {"is": "methylated amorphous SiO₂ (a model of SiOCH), with 2.8 Si–CH₃ and 1.4 OH per nm²", "note": "This is one patch of 1.5 nm² of one glass, whose sites differ from each other and from other patches'. It has strained small rings, and hollows about 5 Å deep. Its methyls are all on top, where a real low-k film also has them inside, and often pores.", "slab's_band_edges_from_the_vacuum_eV": {"r²SCAN+rVV10": {"highest_filled": -7.73, "lowest_empty": -1.43}, "HSE06-D3(BJ)": {"highest_filled": -8.57, "lowest_empty": -1.24}}}}, "precursor_on_the_clean_surfaces": {"Cu(111)": {"cell": "0.88 nm², 64 atoms before the gas, 4×4 k-points and 510 eV", "doubts": ["Some of these results are doubtful; see the notes after them."], "whole_molecule": {"held_by": "no bond or hydrogen bond, going by distances", "shortest_distances_Å": {"its Cl to the face's Cu": 3.2}, "bader_charge_of_the_bound_molecule_e": -0.06, "binding_energy_eV": {"r²SCAN+rVV10": -0.68, "rev-vdW-DF2": -0.49, "optB88-vdW": -0.68, "spread": "0.19 eV (28%)"}, "vibrations": "calculated", "desorption": {"log10_prefactor_per_second_at_400_C": 16.7, "log10_rate_constant_per_second": {"r²SCAN+rVV10": [11.5, 12.7, "at once"], "rev-vdW-DF2": ["at once", "at once", "at once"], "optB88-vdW": [11.5, 12.7, "at once"]}}}, "fastest_reaction_by_r²SCAN+rVV10_at_400_C": {"equation": "Si₂Cl₆ → Si(SiCl₃)Cl₂* + Cl*", "doubts": ["Some of these results are doubtful; see the notes after them."], "sort": "scission of its Si–Cl bond", "lengths_at_its_top_Å": {"Si–Cl, parting": 2.15}, "bader_charge_of_the_gas's_atoms_at_its_end_e": -0.82, "barrier_eV": {"r²SCAN+rVV10": 0.67, "rev-vdW-DF2": 0.75, "optB88-vdW": 0.81, "spread": "0.14 eV (21%)"}, "top_eV": {"r²SCAN+rVV10": -0.01, "rev-vdW-DF2": 0.26, "optB88-vdW": 0.14, "spread": "0.27 eV"}, "reaction_energy_eV": {"r²SCAN+rVV10": -2.04, "rev-vdW-DF2": -1.45, "optB88-vdW": -1.52, "spread": "0.59 eV (29%)"}, "vibrations": "calculated and estimated", "log10_prefactor_per_second_at_400_C": 12.8, "notes_on_the_results": {"doubts": ["Its reaction energy is that of a lower form of the product, to which no way was calculated."]}}, "log10_rate_of_the_fastest_reaction_per_site_per_second": {"r²SCAN+rVV10": [-0.9, -0.7, -0.8], "rev-vdW-DF2": [-3.4, -2.8, -4.1], "optB88-vdW": [-2.2, -2.0, -3.6], "spread": [2.5, 2.1, 3.3]}, "other_reactions": [{"equation": "Si₂Cl₆ → Si₂Cl₅* + Cl*", "doubts": ["Some of these results are doubtful; see the notes after them."], "r²SCAN+rVV10": {"reaction_energy_eV": -1.99}, "notes_on_the_results": {"doubts": ["Its reaction energy is that of a lower form of the product, to which no way was calculated."]}}], "notes_on_the_results": {"doubts": ["The search for poses also met a reacted state (Si₂Cl₆ → Si₂Cl₄* + Cl* + Cl*) at about -2.4 eV in r²SCAN+rVV10, below the bound molecule and every product on the surface that is given. No path to it is given, so the molecule may be held more firmly than these values and rates suggest."]}}, "SiOCH": {"cell": "1.45 nm², 109 atoms before the gas, 1×1 k-points and 540 eV", "whole_molecule": {"held_by": "1 hydrogen bond between its Cl and the face's H", "shortest_distances_Å": {"its Cl to the face's H": 2.6}, "bader_charge_of_the_bound_molecule_e": 0.02, "binding_energy_eV": {"r²SCAN+rVV10": -0.54, "rev-vdW-DF2": -0.5, "optB88-vdW": -0.74, "HSE06-D3(BJ)": -0.71, "ωB97M-V": -0.6, "spread": "0.24 eV (44%)"}, "vibrations": "calculated", "desorption": {"log10_rate_constant_per_second": {"r²SCAN+rVV10": [12.7, "at once", "at once"], "rev-vdW-DF2": ["at once", "at once", "at once"], "optB88-vdW": [10.7, 12.1, 12.9], "HSE06-D3(BJ)": [11.0, 12.3, 13.0], "ωB97M-V": [12.2, "at once", "at once"]}}}, "fastest_reaction_by_r²SCAN+rVV10_at_400_C": {"equation": "O–H* + Si₂Cl₆ → O–Si(SiCl₃)Cl₂* + HCl", "sort": "exchange of its Cl with the face's O–H", "lengths_at_its_top_Å": {"O–H, parting": 1.04, "Si–Cl, parting": 2.5, "H–Cl, forming": 1.8, "Si–O, forming": 1.78}, "barrier_eV": {"r²SCAN+rVV10": 0.83, "rev-vdW-DF2": 0.84, "optB88-vdW": 0.89, "HSE06-D3(BJ)": 0.9, "ωB97M-V": 0.89, "spread": "0.07 eV (8%)"}, "top_eV": {"r²SCAN+rVV10": 0.29, "rev-vdW-DF2": 0.34, "optB88-vdW": 0.15, "HSE06-D3(BJ)": 0.19, "ωB97M-V": 0.29, "spread": "0.19 eV (66%)"}, "reaction_energy_with_the_by_product_in_the_gas_eV": {"r²SCAN+rVV10": -0.6, "rev-vdW-DF2": -0.55, "optB88-vdW": -0.77, "HSE06-D3(BJ)": -0.75, "ωB97M-V": -0.69, "spread": "0.22 eV (37%)"}, "desorption_barrier_of_the_by_product_eV": {"r²SCAN+rVV10": 0.15, "rev-vdW-DF2": 0.12, "optB88-vdW": 0.19, "HSE06-D3(BJ)": 0.14, "ωB97M-V": 0.16, "spread": "0.07 eV (47%)"}, "vibrations": "calculated", "log10_prefactor_per_second_at_400_C": 10.9}, "log10_rate_of_the_fastest_reaction_per_site_per_second": {"r²SCAN+rVV10": [-5.0, -4.3, -3.8], "rev-vdW-DF2": [-5.5, -4.7, -4.1], "optB88-vdW": [-3.6, -3.2, -2.9], "HSE06-D3(BJ)": [-4.0, -3.5, -3.2], "ωB97M-V": [-5.0, -4.3, -3.8], "spread": [1.9, 1.5, 1.2]}, "other_reactions": [{"equation": "O–H* + Si₂Cl₆ → O–SiCl₃* + SiHCl₃", "r²SCAN+rVV10": {"reaction_energy_with_the_by_product_in_the_gas_eV": -1.46}}]}}, "inhibitor_on_the_clean_surfaces": {"Cu(111)": {"cell": "0.88 nm², 64 atoms before the gas, 4×4 k-points and 510 eV", "whole_molecule": {"held_by": "1 bond between its N and the face's Cu", "shortest_distances_Å": {"its N to the face's Cu": 2.21}, "bader_charge_of_the_bound_molecule_e": 0.06, "binding_energy_eV": {"r²SCAN+rVV10": -1.18, "rev-vdW-DF2": -0.86, "optB88-vdW": -0.96, "spread": "0.32 eV (27%)"}, "vibrations": "calculated", "desorption": {"log10_prefactor_per_second_at_400_C": 16.9, "log10_rate_constant_per_second": {"r²SCAN+rVV10": [6.8, 9.1, 10.5], "rev-vdW-DF2": [9.8, 11.4, 12.4], "optB88-vdW": [8.9, 10.7, 11.8], "spread": [3.0, 2.3, 1.9]}}}, "fastest_reaction_by_r²SCAN+rVV10_at_400_C": {"equation": "aniline → NHPh* + H*, by N–H scission", "doubts": ["Some of these results are doubtful; see the notes after them."], "sort": "scission of its N–H bond", "lengths_at_its_top_Å": {"N–H, parting": 1.62}, "bader_charge_of_the_gas's_atoms_at_its_end_e": -0.78, "barrier_eV": {"r²SCAN+rVV10": 1.25, "rev-vdW-DF2": 1.4, "optB88-vdW": 1.56, "spread": "0.31 eV (25%)"}, "top_eV": {"r²SCAN+rVV10": 0.07, "rev-vdW-DF2": 0.54, "optB88-vdW": 0.6, "spread": "0.53 eV"}, "vibrations": "calculated", "log10_prefactor_per_second_at_400_C": 12.7, "notes_on_the_results": {"doubts": ["By r²SCAN+rVV10 at 400 °C its H could return within a second, so its rate holds only if that H is carried off.", "Its reaction energy is that of a lower form of the product, to which no way was calculated."]}}, "log10_rate_of_the_fastest_reaction_per_site_per_second": {"r²SCAN+rVV10": [1.4, 1.3, 1.2], "rev-vdW-DF2": [-3.1, -2.2, -1.6], "optB88-vdW": [-3.7, -2.7, -2.0], "spread": [5.1, 4.0, 3.2]}, "other_reactions": [{"equation": "aniline → C₆H₆N* + H*, by C–H scission"}]}, "SiOCH": {"cell": "1.45 nm², 109 atoms before the gas, 1×1 k-points and 540 eV", "whole_molecule": {"held_by": "1 hydrogen bond between its N and the face's H and 1 hydrogen bond between its H and the face's O", "shortest_distances_Å": {"its N to the face's H": 1.87, "its H to the face's O": 2.24}, "bader_charge_of_the_bound_molecule_e": 0.06, "binding_energy_eV": {"r²SCAN+rVV10": -0.93, "rev-vdW-DF2": -0.91, "optB88-vdW": -1.13, "HSE06-D3(BJ)": -1.05, "ωB97M-V": -0.98, "spread": "0.22 eV (24%)"}, "vibrations": "calculated", "desorption": {"log10_prefactor_per_second_at_400_C": 17.3, "log10_rate_constant_per_second": {"r²SCAN+rVV10": [9.7, 11.4, 12.5], "rev-vdW-DF2": [9.9, 11.6, 12.6], "optB88-vdW": [7.8, 9.9, 11.2], "HSE06-D3(BJ)": [8.5, 10.5, 11.7], "ωB97M-V": [9.2, 11.0, 12.2], "spread": [2.1, 1.7, 1.4]}}}, "fastest_reaction_by_r²SCAN+rVV10_at_400_C": {"equation": "OH* + aniline → NHPh* + H₂O", "sort": "condensation of its N–H with the face's O–H group", "lengths_at_its_top_Å": {"N–H, parting": 1.3, "Si–O, parting": 1.95, "H–O, forming": 1.21, "Si–N, forming": 1.84}, "barrier_eV": {"r²SCAN+rVV10": 1.76, "rev-vdW-DF2": 1.75, "optB88-vdW": 1.8, "HSE06-D3(BJ)": 1.82, "ωB97M-V": 1.8, "spread": "0.07 eV (4%)"}, "top_eV": {"r²SCAN+rVV10": 0.83, "rev-vdW-DF2": 0.85, "optB88-vdW": 0.67, "HSE06-D3(BJ)": 0.77, "ωB97M-V": 0.82, "spread": "0.18 eV (22%)"}, "reaction_energy_with_the_by_product_in_the_gas_eV": {"r²SCAN+rVV10": 0.24, "rev-vdW-DF2": 0.23, "optB88-vdW": 0.06, "HSE06-D3(BJ)": 0.08, "ωB97M-V": 0.11, "spread": "0.18 eV (75%)"}, "desorption_barrier_of_the_by_product_eV": {"r²SCAN+rVV10": 0.45, "rev-vdW-DF2": 0.4, "optB88-vdW": 0.45, "HSE06-D3(BJ)": 0.42, "ωB97M-V": 0.41, "spread": "0.05 eV (11%)"}, "vibrations": "calculated and estimated", "log10_prefactor_per_second_at_400_C": 11.9}, "log10_rate_of_the_fastest_reaction_per_site_per_second": {"r²SCAN+rVV10": [-8.1, -6.7, -5.5], "rev-vdW-DF2": [-8.7, -6.8, -5.6], "optB88-vdW": [-7.0, -5.5, -4.6], "HSE06-D3(BJ)": [-7.3, -6.2, -5.2], "ωB97M-V": [-7.5, -6.6, -5.5], "spread": [1.7, 1.3, 1.0]}, "other_reactions": [{"equation": "aniline → NHPh* + H*, by N–H scission, opening one of the face's Si–O bonds", "notes_on_the_results": {"doubts": ["At 400 °C its product mostly falls back."]}}]}}, "inhibitor_layers": {"Cu(111)": {"form": "a layer of C₆H₆N from aniline, held by N–Cu bonds (aniline → C₆H₆N* + ½ H₂)", "height_Å": 6.4, "bonds_to_the_face": {"N–Cu": {"for_each_molecule": 2.0, "mean_Å": 2.04}}, "share_of_the_face_hidden_from_above": 1.0, "widest_opening_from_above_Å": 0.1, "widest_opening_with_one_missing_Å": 1.8, "energy_of_adding_the_first_eV": {"r²SCAN+rVV10": -0.46, "rev-vdW-DF2": -0.1, "optB88-vdW": -0.18, "spread": "0.36 eV (78%)"}, "loss_by_NH₃": {"equation": "C₆H₆N* + NH₃ → aniline + NH₂*", "doubts": ["Some of these results are doubtful; see the notes after them."], "top_eV": {"r²SCAN+rVV10": 0.67, "rev-vdW-DF2": 0.71, "optB88-vdW": 0.67, "spread": "0.04 eV (6%)"}, "reaction_energy_with_the_by_product_in_the_gas_eV": {"r²SCAN+rVV10": 0.38, "rev-vdW-DF2": 0.26, "optB88-vdW": 0.44, "spread": "0.18 eV (47%)"}, "vibrations": "calculated", "log10_rate_per_molecule_per_second": {"r²SCAN+rVV10": [-3.5, -2.1, -1.1], "rev-vdW-DF2": [-3.8, -2.3, -1.3], "optB88-vdW": [-3.4, -2.0, -1.1], "spread": [0.4, 0.3, 0.2]}, "notes_on_the_results": {"doubts": ["The layer is crowded, in that its weakest molecule gains 0.6 eV less than a lone one in r²SCAN+rVV10. Any one molecule's loss can relieve that, so a fast loss may only thin the layer."]}}, "notes_on_the_results": {"doubts": ["At 200 °C, with the inhibitor at 100 Pa and what it gives off at 0.1 Pa, this layer's free energy is about 1.2 eV a cell above that of the clean face, by r²SCAN+rVV10 and a lone molecule's thermal terms. So it would fill only with more of the inhibitor, or less of that gas."]}}, "SiOCH": {"form": "a layer of C₆H₆N and H from aniline, held by N–Si bonds, in which each molecule has opened one of the face's own bonds (aniline → C₆H₆N* + H*)", "doubts": ["Some of these results are doubtful; see the notes after them."], "height_Å": 5.3, "bonds_to_the_face": {"N–Si": {"for_each_molecule": 1.0, "mean_Å": 1.73}}, "hydrogen_bonds": {"the face's O–H to its N": {"for_each_molecule": 0.2, "mean_Å": 1.81}}, "share_of_the_face_hidden_from_above": 0.88, "widest_opening_from_above_Å": 2.2, "widest_opening_with_one_missing_Å": 3.1, "face's_protons_left_in_the_cell": {"O–H": 8}, "energy_of_adding_the_first_eV": {"r²SCAN+rVV10": -0.95, "rev-vdW-DF2": -0.88, "optB88-vdW": -1.04, "HSE06-D3(BJ)": -1.04, "ωB97M-V": -0.98, "spread": "0.16 eV (17%)"}, "notes_on_the_results": {"doubts": ["By r²SCAN+rVV10 this form wouldn't be taken up in 100 s at 100 Pa and then stay for a second, between 100 and 300 °C, so the layer may not form.", "Its first molecule's energy is -0.95 eV in r²SCAN+rVV10, where the separate calculation of its reactions on the clean face gave -0.54, at another site or in another pose or cell.", "The layer with a hole lies 0.5 eV above the best packing of as many molecules, and one of its face's atoms is 3.3 Å from its place on the clean face. So the hole may be more reactive than a site that was never filled."]}}}, "precursor_on_a_full_layer": {"Cu(111)": {"note": "These take the layer as given, though r²SCAN+rVV10 doesn't show it to stay at 400 or 550 °C.", "cell": "1.48 nm², with 212 atoms in the slab and its layer, 2×2 k-points and a cutoff of 510 eV", "whole_molecule": {"held_by": "no bond or hydrogen bond, going by distances", "shortest_distances_Å": {"its Cl to an inhibitor's H": 2.8}, "height_of_its_Si_above_the_undisturbed_layer's_highest_heavy_atom_Å": 4.0, "bader_charge_of_the_bound_molecule_e": 0.0, "binding_energy_eV": {"r²SCAN+rVV10": -0.34, "rev-vdW-DF2": -0.33, "optB88-vdW": -0.5, "spread": "0.17 eV (50%)"}, "vibrations": "estimated", "desorption": {"log10_rate_constant_per_second": {"r²SCAN+rVV10": ["at once", "at once", "at once"], "rev-vdW-DF2": ["at once", "at once", "at once"], "optB88-vdW": ["at once", "at once", "at once"]}}}, "fastest_reaction_by_r²SCAN+rVV10_at_400_C": {"equation": "[C₆H₆N]* + Si₂Cl₆ → Cl* + [C₆H₆N]Si(SiCl₃)Cl₂, where the inhibitor's group is in square brackets", "doubts": ["Some of these results are doubtful; see the notes after them."], "sort": "an attack at the N that anchors the inhibitor, with a ligand going to the face's Cu", "lengths_at_its_top_Å": {"Si–Cl, parting": 2.07, "Si–N, forming": 2.9}, "vibrations": "estimated", "log10_prefactor_per_second_at_400_C": 13.0, "notes_on_the_results": {"doubts": ["Its saddle wasn't followed down to the reactants and the products.", "The surface without what leaves was built afresh from the undisturbed layer, which gave a lower form than the search's own. No path to that form was searched.", "The search drew one of the face's own Cu atoms 6.0 Å up, and the energies include that. No barrier to that was calculated.", "The search drew one of the face's own Cu atoms 5.9 Å up in the products, and the energies include that. No barrier to that was calculated."]}}, "log10_rate_of_the_fastest_reaction_per_site_per_second": {"r²SCAN+rVV10": [-16.7, -13.0, -10.6], "rev-vdW-DF2": [-12.7, -9.9, -8.1], "optB88-vdW": [-10.1, -7.9, -6.4], "spread": [6.6, 5.1, 4.2]}}, "SiOCH": "It wasn't calculated, since this layer isn't shown to stay at any of these temperatures, by any of the methods."}, "precursor_on_a_layer_with_one_molecule_missing": {"Cu(111)": {"note": "These take the layer as given, though r²SCAN+rVV10 doesn't show it to stay at 400 or 550 °C.", "cell": "1.48 nm², with 199 atoms in the slab and its layer, 2×2 k-points and a cutoff of 510 eV", "whole_molecule": {"held_by": "no bond or hydrogen bond, going by distances", "shortest_distances_Å": {"its Cl to an inhibitor's H": 2.97}, "height_of_its_Si_above_the_undisturbed_layer's_highest_heavy_atom_Å": 2.7, "bader_charge_of_the_bound_molecule_e": -0.01, "binding_energy_eV": {"r²SCAN+rVV10": -0.44, "rev-vdW-DF2": -0.31, "optB88-vdW": -0.52, "spread": "0.21 eV (48%)"}, "vibrations": "estimated", "desorption": {"log10_rate_constant_per_second": {"r²SCAN+rVV10": ["at once", "at once", "at once"], "rev-vdW-DF2": ["at once", "at once", "at once"], "optB88-vdW": ["at once", "at once", "at once"]}}}, "fastest_reaction_by_r²SCAN+rVV10_at_400_C": {"equation": "Si₂Cl₆ → Si(SiCl₃)Cl₂* + Cl*", "sort": "scission of its Si–Cl bond", "lengths_at_its_top_Å": {"Si–Cl, parting": 2.54}, "barrier_eV": {"r²SCAN+rVV10": 1.89, "rev-vdW-DF2": 1.87, "optB88-vdW": 1.82, "spread": "0.07 eV (4%)"}, "reaction_energy_eV": {"r²SCAN+rVV10": -0.49, "rev-vdW-DF2": -0.35, "optB88-vdW": -0.58, "spread": "0.23 eV (47%)"}, "vibrations": "from the clean face and estimated", "log10_prefactor_per_second_at_400_C": 13.0}, "log10_rate_of_the_fastest_reaction_per_site_per_second": {"r²SCAN+rVV10": [-14.9, -11.6, -10.1], "rev-vdW-DF2": [-16.0, -12.4, -10.9], "optB88-vdW": [-13.5, -10.5, -9.4], "spread": [2.5, 1.9, 1.5]}, "other_reactions": [{"equation": "Si₂Cl₆ → Si₂Cl₅* + Cl*", "doubts": ["Some of these results are doubtful; see the notes after them."], "r²SCAN+rVV10": {"reaction_energy_eV": 1.17}, "notes_on_the_results": {"doubts": ["At 400 °C its product mostly falls back.", "Its saddle wasn't followed down to the reactants and the products.", "The search moved inhibitors by up to 1.7 Å across the face, and the energies include that. No barrier to those moves was calculated, so the layer may block more than this shows."]}}]}, "SiOCH": "It wasn't calculated, since this layer isn't shown to stay at any of these temperatures, by any of the methods."}, "comparison": {"about": "These are calculated steps on ideal slabs, and no forecast of whether or where a film grows, even where the methods agree. A rule that we built on such steps called 22 of 50 published cases of selective deposition rightly (44%), where always saying “no selectivity” gets 25. What follows comes from the same states as the rates above. The precursor's uptake is how often an empty site gains it for at least a second. Where the bound molecule stays that long, every collision is assumed to count, less any that a calculated saddle before that state turns back. Otherwise it's the collisions times the chance of its likeliest reaction that leaves its central atom there. It has a range where a product can fall back or carry that atom off, or where the whole molecule, if it ignored its neighbours, would fill most sites but leaves within a second, as the further step that uses that state up takes a second or no time. Where r²SCAN+rVV10 has a by-product leave within that second, its calculated exit is the further step, and gives no range. By our own criterion the inhibitor stays where a lone molecule takes the layer's form within 100 s at 100 Pa, and then can't return to the gas within a second. A form that loses an H to a metal, or an acidic one to a bare metallic nitride's N or a metal's adsorbed O (whose hop to the metal is assumed), stays instead unless it's over 0.2 eV uphill in free energy, with that H adsorbed or gone as H₂ at 0.1 Pa, and always where we lack the H's energy. The layer is then taken to be complete, unless heat removes one of its molecules, or takes one over the top of a scission on a metal (other than a β hydrogen's), within a second, which may only thin it, and the precursor then has no rate. Nor has it where a form that wouldn't last crosses such a top, or loses one of two fragments other than H, sooner than it returns to the gas. Otherwise, where no form stays the surface is taken to be clean, though a few molecules may still break there, and where only another form does, whose layer wasn't calculated, the precursor has no rate. A layer is full by our own cut-off on what a further molecule gains, and a missing molecule's site is as it was before the inhibitor came. Further bonds, cross-links and reactions of a molecule's leftover ligands are left out, and only a few sorts of loss were searched. A form that has given off a by-product is assumed not to return, though on a hydroxylated oxide it might, by taking a neighbouring OH's proton.", "the_inhibitor's_fate": {"Cu(111)": {"note": "These leave out its decomposition, which has no calculated rate.", "r²SCAN+rVV10": ["stays only if its by-product can't return", "doesn't stay", "doesn't stay"], "rev-vdW-DF2": ["doesn't stay", "doesn't stay", "doesn't stay"], "optB88-vdW": ["doesn't stay", "doesn't stay", "doesn't stay"]}, "SiOCH": {"r²SCAN+rVV10": ["doesn't stay by the paths that were found", "doesn't stay", "doesn't stay"], "rev-vdW-DF2": ["doesn't stay by the paths that were found", "doesn't stay", "doesn't stay"], "optB88-vdW": ["doesn't stay by the paths that were found", "doesn't stay", "doesn't stay"], "HSE06-D3(BJ)": ["doesn't stay by the paths that were found", "doesn't stay", "doesn't stay"], "ωB97M-V": ["doesn't stay by the paths that were found", "doesn't stay", "doesn't stay"]}}, "log10_of_the_precursor's_uptake_on_Cu(111)_over_that_on_SiOCH": {"without the inhibitor": {"r²SCAN+rVV10": [4.2, 3.6, 3.0], "rev-vdW-DF2": [2.0, 1.8, "0.0 to 1.9"], "optB88-vdW": [1.4, 1.2, "-0.7 to 1.5"], "spread": [2.8, 2.4, 3.7]}}, "at_400_C": {"the inhibitor": "By r²SCAN+rVV10, on Cu(111) the inhibitor doesn't stay, and on SiOCH it doesn't stay.", "without the inhibitor": "By r²SCAN+rVV10, on Cu(111) the precursor is taken up by reacting (Si₂Cl₆ → Si(SiCl₃)Cl₂* + Cl*), at about 10^-1 s⁻¹. On Cu(111) a reaction whose path wasn't found could be faster. On SiOCH the precursor is taken up by reacting (O–H* + Si₂Cl₆ → O–Si(SiCl₃)Cl₂* + HCl), at about 10^-4 s⁻¹. Its calculated uptake is at least tenfold faster on Cu(111) by all 3 methods."}}, "run_times": {"about": "Measured hours of all the calculations that this pair draws on, most of which other records share. A card is a GPU.", "programs": ["dft", "dft", "PET-MAD-S 1.6.0", "simple-dftd3 1.7"], "r²SCAN+rVV10": {"core_hours": 1100.79}, "rev-vdW-DF2": {"core_hours": 240.79}, "optB88-vdW": {"core_hours": 194.67}, "HSE06-D3(BJ)": {"core_hours": 21.0, "card_hours": 0.07}, "ωB97M-V": {"core_hours": 55.26, "card_hours": 0.15}, "searches, and other runs": {"core_hours": 637.92, "card_hours": 0.26}}}